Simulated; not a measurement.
{"formula": "Li3P7", "space_group": "P2_12_12_1", "property": "effective masses", "method": {"name": "r²SCAN without spin–orbit coupling or phonons, as the bare bands' conductivity masses, averaged over each edge's carriers at 300 K", "program": "The DFT code and BoltzTraP2 26.3.1", "known_error": "In our tests against HSE06 with spin–orbit coupling, r²SCAN's mean masses were 8% off for the electrons of 12 semiconductors and 13% off for the holes of nine, which were mostly too light."}, "notes": ["A carrier's mass is the harmonic mean over directions.", "The distance to the next band is the least at one k-point, among the states within 0.1 eV of the edge.", "Coordinates of k are in the reciprocal axes of the conventional cell.", "The remaining notes are on the crystal's structure and ground state.", "The gap in r²SCAN is typically 20 to 30% too narrow, by our tests."], "values": {"electron_mass_mₑ": 1.5, "electron_masses_by_direction_mₑ": {"along b": 1.3, "along a": 1.5, "along c": 1.9}, "electron_density_of_states_mass_mₑ": 2.6, "effective_density_of_conduction_states_at_300_K_per_cm3": 1e+20, "conduction_bottom_at": "near k = (0.35, 0, 0)", "distance_to_the_next_conduction_band_eV": 0.0, "hole_mass_mₑ": 1.8, "hole_masses_by_direction_mₑ": {"along a": 1.1, "along c": 2.5, "along b": 3.0}, "hole_density_of_states_mass_mₑ": 2.0, "effective_density_of_valence_states_at_300_K_per_cm3": 7e+19, "valence_top_at": "Γ", "distance_to_the_next_valence_band_eV": 0.05}, "structure": {"cell": {"a": 7.625, "b": 9.831, "c": 10.536}, "sites": [["Li", "4a", 0.0703, 0.0255, 0.0147], ["Li", "4a", 0.0977, 0.801, 0.8093], ["Li", "4a", 0.1508, 0.6929, 0.3161], ["P", "4a", 0.0334, 0.9298, 0.2343], ["P", "4a", 0.0339, 0.9436, 0.566], ["P", "4a", 0.0945, 0.6334, 0.0048], ["P", "4a", 0.1265, 0.2816, 0.0046], ["P", "4a", 0.1366, 0.0483, 0.3882], ["P", "4a", 0.1841, 0.4287, 0.6178], ["P", "4a", 0.218, 0.3747, 0.1805]], "relaxed_in": "r²SCAN", "starting_structure": "a calculated one from the Materials Project"}, "ground_state": {"method": "r²SCAN", "program": "dft", "energy_above_hull_meV_per_atom": 3, "magnetic_order": "none"}, "run_times": {"this_property": ["r²SCAN single point with band energies, 7 runs (40 atoms, 3×3×3 k-mesh): from 14 s (bands at 1 k-point) to 2.3 min (bands at 320 k-points) on 16 vCPUs (AMD EPYC), summing to 9.5 min.", "BoltzTraP2, band interpolation and Boltzmann transport (40 atoms, 13 bands, 500 irreducible k-points): 10 s on 4 vCPUs (AMD EPYC).", "Together these used 2.6 vCPU-hours."]}}